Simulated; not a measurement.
{"formula": "La4Ni3Sn", "space_group": "Pmm2", "property": "Mössbauer parameters", "of": {"nucleus": "119Sn"}, "method": {"name": "r²SCAN", "program": "dft", "known_error": "In our tests its isomer shifts missed 27 measured ones by 0.12 mm/s on average, and its splittings were typically a quarter off, and too large for tin(II)."}, "notes": ["The parameters are for atoms at rest. Velocities are for the γ ray of 23.87 keV. The splitting has the sign of eQVzz, for the excited level's tabulated quadrupole moment Q of −132 mb (Stone, IAEA, INDC(NDS)-0833, 2021).", "The isomer shift is against CaSnO₃ or SnO₂, from the density at the nucleus by a straight line that is fitted to the measured shifts of 27 sites. How well it ranks similar crystals hasn't been tested.", "Spin–orbit coupling is left out, which can move the gradients at and beside Sn. In our tests it moved some heavy elements' by next to nothing, and Bi's in Bi₂Se₃ by over half.", "Where the asymmetry is near 1, the signs and Vzz's axis say little."], "caution": "The crystal's structure or ground state is in some doubt; see the notes after the results.", "structure": {"cell": {"a": 4.473, "b": 4.549, "c": 9.871}, "sites": [["La", "1a", 0, 0, 0], ["La", "1b", 0, 0.5, 0.3298], ["La", "1c", 0.5, 0, 0.4973], ["La", "1d", 0.5, 0.5, 0.7672], ["Ni", "1a", 0, 0, 0.6855], ["Ni", "1b", 0, 0.5, 0.5989], ["Ni", "1c", 0.5, 0, 0.2298], ["Sn", "1d", 0.5, 0.5, 0.0958]], "relaxed_in": "r²SCAN", "starting_structure": "a guess, made by putting other elements into a known structure and scaling its cell"}, "values": {"sites": {"Sn": {"isomer_shift_mm_per_s": 1.84, "quadrupole_splitting_mm_per_s": -0.34, "Vzz_1e21_V_per_m2": 3.69, "asymmetry": 0.85, "Vzz_axis": "along c"}}}, "ground_state": {"method": "r²SCAN", "program": "dft", "energy_above_hull_meV_per_atom": 80, "magnetic_order": "none"}, "notes_on_the_results": {"notes": ["By Löwdin's projections, Sn's valence shell holds 1.35 s and 3.13 p electrons, of which the p orbital along the axis of Vzz holds 1.02 electrons, and the two across it 1.05 each on average. These counts move charge from anions to cations, so they compare only between sites with like neighbours, and to about 0.03 electron. In our tests an imbalance of under 0.2 electron followed the gradient poorly. In a few test crystals an s electron was worth about +3.6 mm/s of shift, and a p electron −0.4.", "The remaining notes are on the crystal's structure and ground state.", "The crystal's relaxation moved far from the starting structure."]}, "run_times": {"this_property": ["r²SCAN single point with electric field gradients, 2 runs (8 atoms): 35 s (896 k-points) and 60 s (2,028 k-points) on 16 vCPUs (AMD EPYC).", "r²SCAN single point (8 atoms, 448 k-points): 75 s on 4 vCPUs (AMD EPYC).", "Together these used 30 vCPU-minutes."]}}